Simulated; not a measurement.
{"formula": "CaAl3", "space_group": "P6_3/mmc", "property": "orbital make-up of the electronic states", "method": {"name": "r²SCAN, with Löwdin's projections of the states", "program": "our DFT code", "known_error": "In our tests on 61 crystals, our DFT code and VASP agreed within 0.05 eV on a centre and 1 point on a share nine times in ten, but another choice of orbitals often changes a share by 10 to 60% of itself, and typically moves a centre by 0.1 eV, or by 0.3 for an early metal's d and 0.7 for a metal's p."}, "notes": ["Our DFT code projects the states on free atoms' orbitals, made orthogonal by Löwdin's method, and our own script averages over energy, so counts and shares are approximate.", "A shell's centre is the mean energy of the middle 80% of its filled states, over all its element's atoms, and its marks are the means around their 10% and 90% points. Its count includes its share of the bonds, so a formally empty shell has one too.", "Energies are from the Fermi level, and states are counted down to −17 eV. A shell may have gaps between its marks, so its centre is a mean and needn't be a level. Weight in a distant band can pull a mark far out, and the centre too.", "Densities of states are of both spins, and are converged to about 5%, except beside narrow peaks and in dips. Those at the Fermi level are averaged over about 0.1 eV, so beside a steep edge they take in its tail.", "The rest of the states lies in shells that aren't named, such as most elements' outer s, or in no orbital, as between the atoms. Most metals' empty p shells aren't projected on, so their neighbours' counts and shares take in part of that weight.", "The empty d shell of Ca is projected on for the shares, and not for the counts.", "The d shell of Ca is wide enough to take in part of the neighbours' states, so its weight at the Fermi level can be too high."], "values": {"filled_shells": {"Al 3p": {"electrons_per_atom": 2.4, "centre_eV": -3.39, "lower_mark_eV": -7.5, "upper_mark_eV": -0.7}}, "states_at_the_fermi_level_per_eV_per_atom": 0.42, "mean_states_per_eV_per_atom_in_ranges_from_the_fermi_level": {"−1.5 to 0 eV": 0.38, "−0.3 to 0 eV": 0.41, "0 to 0.3 eV": 0.39, "0 to 1.5 eV": 0.44}, "shares_at_the_fermi_level_percent": {"Al 3p": 53, "Ca 3d": 23, "the rest": 25}, "states_at_the_fermi_level_per_eV_per_atom_of_its_element": {"Ca 3d": 0.38, "Al 3p": 0.3}}, "structure": {"cell": {"a": 5.607, "c": 17.908}, "sites": [["Ca", "2c", "1/3", "2/3", 0.25], ["Ca", "4f", "1/3", "2/3", 0.0372], ["Al", "2a", 0, 0, 0], ["Al", "2b", 0, 0, 0.25], ["Al", "2d", "1/3", "2/3", 0.75], ["Al", "12k", 0.1687, 0.3374, 0.6272]], "relaxed_in": "r²SCAN", "starting_structure": "a calculated one from the Alexandria database"}, "ground_state": {"method": "r²SCAN", "program": "our DFT code", "energy_above_hull_meV_per_atom": 12, "magnetic_order": "none"}, "notes_on_the_results": {"notes": ["Within 1.5 eV of the Fermi level the density of states, per eV and atom and averaged over about 0.1 eV, is highest (0.55) at +1.40 eV. Within 1.5 eV of the Fermi level it is lowest (0.33) at −1.15 eV."]}, "run_times": {"this_property": ["Our DFT code, r²SCAN single point with density of states, 2 runs (24 atoms, 192 k-points, 784-point k-mesh for the density of states): 25 to 26 s each on 16 vCPUs (AMD EPYC).", "Of these, the runs added for the analysis of the shells (methods run: r²SCAN) used 6.7 vCPU-minutes.", "Of these, the runs added for the analysis of the Fermi level (methods run: r²SCAN) used 6.9 vCPU-minutes.", "A calculation may also rest on runs that weren't added for it."]}}